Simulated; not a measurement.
{"film": "amorphous AlN", "guest": "Ir", "method": "Plane-wave PAW DFT in our DFT code, at Γ, in fixed periodic cells with one added atom of the guest. Many starts were proposed by a learned potential, and r²SCAN found every structure here, with a cutoff of 330 eV, coarse grids and a held total spin. Energies are single points at those structures, with a free spin and the program's search for lower electronic states, in r²SCAN, r²SCAN+rVV10 and PBEsol at 570 eV, and in HSE06 and DD-PBE0 at 510 eV. (The cutoffs are smooth, and the program's warnings quote their upper ends, 10% higher.) Another method may prefer another site, spin or path than r²SCAN's. DD-PBE0 is PBE0 with 1/ε∞ of exact exchange, here 0.23. A full shell with a wide gap was tested for a magnetic state only in r²SCAN. There is no spin–orbit coupling, and no thermal or zero-point term. A cell's highest filled and lowest empty Kohn–Sham levels are given where they lie at the guest, shifted for its images, which can put them outside the gap.", "cells": "The film is modelled by 6 periodic cells, with no surface, which were chosen from 12 for a low energy and a wide gap. First the learned potential PET-MAD-S 1.6 quenched them from the melt at a median rate of about 100 K/ps, with springs to keep hot anions from pairing. r²SCAN, in an earlier build of our DFT code, then aged each by keeping whichever of over 100 local disturbances lowered it, and r²SCAN+rVV10 relaxed it to zero stress. This record uses 3 of them.", "check_against_measurements": "We found no measured energy of solution or charge level to check these against. Ten ions' bonds in silica, two silicate glasses and As₂Se₃ were a mean of 3.7% from those in X-ray absorption, and mostly too long, which missed our mark of 3%. The measured ions have compensating charges nearby, which these lack, and six are in a glass of another composition.", "known_errors": "Cells scatter by a median 0.14 eV, and in 10 trials another seed's first search moved the stablest energy by a mean of 0.15 eV (each about 6% of a typical one), and at worst by 0.65 eV. In cells four times as large, 9 energies at charge +1 moved by a mean of 0.02 eV (about 1%), 16 at +2 by 0.10 eV (2%), and 10 at higher charges by 0.25 eV (5%), and at worst by 0.53 eV. About a tenth of charged sites have a potential that is centred away from the guest, and can be further off. VASP's r²SCAN, at the same structures, differed from 21 energies of solution by a mean of 0.04 eV (1.5%). A search twice as hard found a site over 0.1 eV lower for 16 of 81 charges, and ended that much higher for 3. Real films have rarer and deeper sites, and other defects, than a few small cells do, and their density may differ.", "film_alone": {"atoms_in_a_cell": {"Al": 54, "N": 54}, "density_g_per_cm3": 3.11, "r²SCAN_permittivity_at_Γ_as_a_median_of_three_cells": {"static": 9.71, "optical": 4.26}, "gap_at_Γ_eV": {"r²SCAN": 2.81, "r²SCAN+rVV10": 2.77, "PBEsol": 2.27, "HSE06": 3.54, "DD-PBE0": 4.12}}, "definitions": "An energy of solution is that of moving one atom from its own crystal (fcc Ir, relaxed in each semilocal method on a dense mesh), or from the vacuum, to the lowest site found in a cell. Any electrons go to or from the middle of that method's gap. A real contact sets another Fermi level, and each eV higher adds the charge × 1 eV, so a negative energy needn't mean that the metal dissolves. A charge is the whole cell's, and needn't be the guest's oxidation state. Its images are corrected by Kumagai and Oba's scheme. Charges from −1 to +3 were tried. A learned potential relaxed over 100 starts in a cell, in its voids and its bonds, and at each charge r²SCAN relaxed the lowest few and some others. In cell 1 r²SCAN also started from low sites found there for Rh. The guest replaces no atom, so a slow reaction with the film could end lower. A charge has values only if r²SCAN leaves no loose electron, hole or spin in the film in at least half of the cells, though the film's own bonds may take up or give a pair of electrons. A level under 0 or over the gap lies in a band. Two of the film's atoms count as bonded up to 0.33 Å over their covalent radii's sum, unless both are Si, Ge, B or P and they share two or more N, O or C neighbours. A bond is listed as broken or made only if their distance also changes by over 0.5 Å, and a metal's contacts with metals, Si or Ge aren't listed.", "stablest_charge_at_mid-gap": {"r²SCAN": "−1", "r²SCAN+rVV10": "−1", "PBEsol": "−1", "HSE06": "0", "DD-PBE0": "0"}, "its_mean_energy_of_solution_eV": {"from_its_crystal": {"r²SCAN": 1.95, "r²SCAN+rVV10": 1.98, "PBEsol": 2.06}, "from_the_free_atom": {"r²SCAN": -5.15, "r²SCAN+rVV10": -5.6, "PBEsol": -6.32, "HSE06": -4.58, "DD-PBE0": -4.59}}, "references'_moments_μB": {"the_free_atom": 3.0}, "mean_charge_levels_over_the_valence_edge_eV": {"r²SCAN": {"+3/+2": -0.16, "+2/+1": 0.09, "+1/0": 0.71, "0/−1": 1.28}, "r²SCAN+rVV10": {"+3/+2": -0.16, "+2/+1": 0.09, "+1/0": 0.71, "0/−1": 1.29}, "PBEsol": {"+3/+2": -0.21, "+2/+1": -0.03, "+1/0": 0.65, "0/−1": 1.08}, "HSE06": {"+3/+2": 0.43, "+2/+1": 0.7, "+1/0": 1.29, "0/−1": 1.83}, "DD-PBE0": {"+3/+2": 0.72, "+2/+1": 0.99, "+1/0": 1.58, "0/−1": 2.12}}, "methods_agree_on": {"the_stablest_charge": false, "the_sign_from_its_crystal": true, "the_sign_from_the_free_atom": true}, "by_charge": {"−1": {"mean_from_its_crystal_eV": {"r²SCAN": 1.95, "r²SCAN+rVV10": 1.98, "PBEsol": 2.06}, "mean_from_the_free_atom_eV": {"r²SCAN": -5.15, "r²SCAN+rVV10": -5.6, "PBEsol": -6.32, "HSE06": -4.53, "DD-PBE0": -4.53}, "r²SCAN_lowest_sites": {"cell 1": {"from_its_crystal_eV": 1.53, "charge_correction_in_that_eV": 0.21, "film's_bonds_changed": {"broken": {"Al–N": 6}, "made": {"Al–N": 5}}, "neighbours_Å": "N 2.12, N 2.16, Al 2.23, N 2.45, Al 2.47", "guest's_Bader_charge_e": -1.25, "cell's_moment_μB": 0, "highest_filled_level": {"over_the_film's_valence_edge_eV": 1.17, "share_on_the_guest": 0.62}, "atoms_within_3.6_Å_of_the_guest_xyz": "N 1.05 1.80 0.35; N -1.28 -1.71 0.32; Al -1.65 0.14 -1.49; N 1.27 -0.72 1.96; Al 1.67 -0.08 -1.81; Al 2.26 0.63 1.18; Al -0.07 -2.11 1.60; Al 0.76 2.59 -1.26; N 2.98 0.20 -0.51; Al -2.80 -0.81 0.88; Al 0.18 2.67 1.67; N -0.54 1.51 2.92; Al 0.15 -0.14 3.35; N -3.36 -0.08 -0.81; Al -1.49 -3.07 -0.91; N 1.68 1.68 -2.68"}, "cell 2": {"from_its_crystal_eV": 2.3, "charge_correction_in_that_eV": 0.26, "film's_bonds_changed": {"broken": {"Al–N": 4}, "made": {"Al–N": 2}}, "neighbours_Å": "N 2.13, N 2.13, Al 2.35, Al 2.38, Al 2.39, N 2.45", "guest's_Bader_charge_e": -1.33, "cell's_moment_μB": 0, "highest_filled_level": {"over_the_film's_valence_edge_eV": 1.45, "share_on_the_guest": 0.55}, "atoms_within_3.6_Å_of_the_guest_xyz": "N -0.69 -0.87 1.81; N 0.01 0.86 -1.95; Al 2.27 0.59 -0.06; Al 1.31 -1.87 -0.66; Al -1.79 0.90 -1.31; N -0.49 2.16 1.05; Al -0.69 0.93 2.42; Al -2.37 -1.35 0.99; N 2.68 -1.13 0.42; N -2.97 0.22 0.15; Al 0.27 -0.70 -2.89; Al 1.05 3.00 0.61; Al 1.32 2.12 -2.31; N 2.67 1.96 1.16; Al -0.01 -2.36 2.61; N 2.00 -1.54 -2.45"}, "cell 3": {"from_its_crystal_eV": 2.02, "charge_correction_in_that_eV": 0.23, "film's_bonds_changed": {"broken": {"Al–N": 6}, "made": {"Al–N": 5}}, "neighbours_Å": "N 2.16, N 2.30, Al 2.31, Al 2.31, Al 2.36, Al 2.70, N 2.71, Al 2.77", "guest's_Bader_charge_e": -1.47, "cell's_moment_μB": 0, "highest_filled_level": {"over_the_film's_valence_edge_eV": 0.75, "share_on_the_guest": 0.57}, "atoms_within_3.6_Å_of_the_guest_xyz": "N -1.43 -1.61 0.16; N 2.00 1.13 -0.14; Al -0.25 0.70 -2.18; Al 1.07 -1.85 -0.88; Al 0.59 -1.12 1.99; Al 1.44 1.58 1.66; N -1.59 1.76 -1.30; N -0.46 2.00 1.84; Al -1.83 2.01 0.55; Al -2.47 -0.83 1.43; N -1.09 -0.70 2.75; N -3.15 0.72 0.73; N 2.68 -1.96 -0.05; Al 3.31 -0.24 -0.41; N 1.96 -0.01 2.73; Al -1.47 -2.84 -1.17; Al -3.15 0.75 -1.21; Al 1.96 2.50 -1.41; N 0.74 2.13 -2.78; N 1.38 -1.83 -2.76"}}}, "0": {"mean_from_its_crystal_eV": {"r²SCAN": 2.08, "r²SCAN+rVV10": 2.08, "PBEsol": 2.11}, "mean_from_the_free_atom_eV": {"r²SCAN": -5.02, "r²SCAN+rVV10": -5.5, "PBEsol": -6.26, "HSE06": -4.58, "DD-PBE0": -4.59}, "r²SCAN_lowest_sites": {"cell 1": {"from_its_crystal_eV": 1.86, "film's_bonds_changed": {"broken": {"Al–N": 6}, "made": {"Al–N": 5}}, "neighbours_Å": "N 2.01, N 2.06, Al 2.26, N 2.46, Al 2.55", "guest's_Bader_charge_e": -0.77, "cell's_moment_μB": 1.0, "guest's_Hirshfeld_moment_μB": 0.65, "highest_filled_level": {"over_the_film's_valence_edge_eV": 0.22, "share_on_the_guest": 0.45}, "lowest_empty_level": {"over_the_film's_valence_edge_eV": 1.19, "share_on_the_guest": 0.58}, "atoms_within_3.6_Å_of_the_guest_xyz": "N 0.87 1.77 0.36; N -1.27 -1.58 0.38; Al -1.69 0.24 -1.48; N 1.25 -0.64 2.01; Al 1.76 0.05 -1.85; Al -0.08 -2.04 1.70; Al 2.23 0.73 1.26; N 2.95 0.35 -0.45; Al -2.84 -0.71 0.93; Al 0.76 2.73 -1.22; Al 0.16 2.76 1.71; Al 0.14 -0.03 3.41; N -0.55 1.62 2.98; Al -1.50 -2.97 -0.86; N -3.36 0.03 -0.75; N -1.54 0.71 -3.16"}, "cell 2": {"from_its_crystal_eV": 2.3, "film's_bonds_changed": {"broken": {"Al–N": 4}, "made": {"Al–N": 2}}, "neighbours_Å": "N 2.03, N 2.05, Al 2.39, Al 2.42, Al 2.44, N 2.46", "guest's_Bader_charge_e": -0.88, "cell's_moment_μB": 1.0, "guest's_Hirshfeld_moment_μB": 0.62, "highest_filled_level": {"over_the_film's_valence_edge_eV": 0.6, "share_on_the_guest": 0.45}, "lowest_empty_level": {"over_the_film's_valence_edge_eV": 1.35, "share_on_the_guest": 0.55}, "atoms_within_3.6_Å_of_the_guest_xyz": "N 0.03 0.87 -1.83; N -0.64 -0.85 1.75; Al 2.31 0.62 -0.03; Al -1.82 0.93 -1.29; Al 1.39 -1.90 -0.64; N -0.47 2.17 1.07; Al -0.68 0.98 2.47; Al -2.39 -1.33 1.01; N 2.69 -1.11 0.45; Al 0.29 -0.70 -2.87; N -2.96 0.25 0.18; Al 1.06 3.04 0.64; Al 1.34 2.15 -2.29; N 2.01 -1.51 -2.41; Al 0.01 -2.32 2.64; N 2.66 1.99 1.19"}, "cell 3": {"from_its_crystal_eV": 2.09, "film's_bonds_changed": {"broken": {"Al–N": 3}, "made": {"Al–N": 2}}, "neighbours_Å": "N 2.05, N 2.15, Al 2.32, N 2.35, Al 2.46, Al 2.88", "guest's_Bader_charge_e": -0.83, "cell's_moment_μB": 1.0, "guest's_Hirshfeld_moment_μB": 0.54, "highest_filled_level": {"over_the_film's_valence_edge_eV": 0.57, "share_on_the_guest": 0.39}, "lowest_empty_level": {"over_the_film's_valence_edge_eV": 1.93, "share_on_the_guest": 0.45}, "atoms_within_3.6_Å_of_the_guest_xyz": "N -0.75 1.84 0.48; N 1.49 -1.46 -0.48; Al -1.45 -1.44 -1.10; N 0.21 1.21 -2.01; Al 1.29 -0.34 -2.07; Al 0.39 -2.80 0.14; Al 0.28 2.69 -0.92; Al -1.87 -1.40 1.69; Al 0.21 2.45 1.90; Al -2.47 1.56 1.19; Al -1.50 1.10 -2.62; N -0.38 -2.66 1.82; Al 2.96 -1.21 0.67; N -2.89 -1.65 0.13; N -2.36 -0.49 -2.34; N -2.44 0.19 2.56; N 1.94 1.92 2.27"}}}, "+1": {"mean_from_its_crystal_eV": {"r²SCAN": 2.78, "r²SCAN+rVV10": 2.76, "PBEsol": 2.59}, "mean_from_the_free_atom_eV": {"r²SCAN": -4.32, "r²SCAN+rVV10": -4.82, "PBEsol": -5.78, "HSE06": -4.1, "DD-PBE0": -4.11}, "r²SCAN_lowest_sites": {"cell 1": {"from_its_crystal_eV": 2.81, "charge_correction_in_that_eV": 0.13, "film's_bonds_changed": {"broken": {"Al–N": 4}, "made": {"Al–N": 4}}, "neighbours_Å": "N 2.06, N 2.09, N 2.26, Al 2.36, N 2.37, Al 2.40, Al 2.53", "guest's_Bader_charge_e": -0.44, "cell's_moment_μB": 0, "highest_filled_level": {"over_the_film's_valence_edge_eV": -0.31, "share_on_the_guest": 0.35}, "lowest_empty_level": {"over_the_film's_valence_edge_eV": 1.14, "share_on_the_guest": 0.46}, "atoms_within_3.6_Å_of_the_guest_xyz": "N 0.39 1.97 0.49; N -1.67 -1.19 0.40; N 2.20 0.45 -0.27; Al 1.28 0.25 -1.97; N 0.78 -0.44 2.19; Al -2.04 0.23 -1.25; Al 1.73 1.02 1.54; Al -0.58 -1.82 1.81; Al 0.29 3.01 -1.10; N 1.20 2.04 -2.52; Al -0.38 2.92 1.85; Al -2.02 -2.75 -0.72; Al -3.34 -0.47 1.10; Al -0.39 0.15 3.55; N -0.41 -3.28 -1.38"}, "cell 2": {"from_its_crystal_eV": 3.04, "charge_correction_in_that_eV": 0.14, "film's_bonds_changed": {"broken": {"Al–N": 4}, "made": {"Al–N": 2}}, "neighbours_Å": "N 1.90, N 2.00, Al 2.46, Al 2.47, Al 2.48, N 2.65", "guest's_Bader_charge_e": -0.48, "cell's_moment_μB": 2.0, "guest's_Hirshfeld_moment_μB": 1.07, "highest_filled_level": {"over_the_film's_valence_edge_eV": -0.31, "share_on_the_guest": 0.11}, "lowest_empty_level": {"over_the_film's_valence_edge_eV": 0.75, "share_on_the_guest": 0.47}, "atoms_within_3.6_Å_of_the_guest_xyz": "N 0.09 0.95 -1.65; N -0.67 -0.67 1.76; Al 2.32 0.81 0.02; Al 1.48 -1.88 -0.61; Al -1.92 1.11 -1.12; N -0.55 2.34 1.10; N 2.62 -0.92 0.53; Al -0.73 1.16 2.50; Al 0.28 -0.61 -2.81; Al -2.47 -1.17 1.07; N -3.05 0.42 0.27; N 2.00 -1.37 -2.36; Al 0.99 3.21 0.71; Al -0.05 -2.16 2.69; Al 1.31 2.34 -2.25; N -2.80 -0.20 -2.19"}, "cell 3": {"from_its_crystal_eV": 2.5, "charge_correction_in_that_eV": 0.17, "film's_bonds_changed": {"broken": {"Al–N": 3}, "made": {"Al–N": 2}}, "neighbours_Å": "N 2.04, N 2.08, N 2.12, Al 2.34, Al 2.45, Al 3.07", "guest's_Bader_charge_e": -0.38, "cell's_moment_μB": 0, "highest_filled_level": {"over_the_film's_valence_edge_eV": -0.26, "share_on_the_guest": 0.35}, "lowest_empty_level": {"over_the_film's_valence_edge_eV": 1.27, "share_on_the_guest": 0.42}, "atoms_within_3.6_Å_of_the_guest_xyz": "N -0.79 1.80 0.55; N 0.11 1.09 -1.76; N 1.45 -1.49 -0.45; Al -1.51 -1.44 -1.05; Al 1.28 -0.41 -2.05; Al 0.23 2.71 -0.83; Al 0.33 -2.85 0.13; Al -2.03 -1.45 1.79; Al 0.17 2.44 1.96; N -0.44 -2.55 1.79; Al -1.56 1.09 -2.56; Al -2.52 1.57 1.23; Al 2.93 -1.22 0.70; N -2.41 -0.50 -2.28; N -2.94 -1.64 0.18; N 1.91 1.93 2.30"}}}, "+2": {"mean_from_its_crystal_eV": {"r²SCAN": 4.1, "r²SCAN+rVV10": 4.05, "PBEsol": 3.76}, "mean_from_the_free_atom_eV": {"r²SCAN": -3.0, "r²SCAN+rVV10": -3.52, "PBEsol": -4.62, "HSE06": -3.03, "DD-PBE0": -3.04}, "r²SCAN_lowest_sites": {"cell 1": {"from_its_crystal_eV": 4.5, "charge_correction_in_that_eV": 0.63, "film's_bonds_changed": {"broken": {"Al–N": 2}, "made": {"Al–N": 1}}, "neighbours_Å": "N 2.01, N 2.08, N 2.16, N 2.29, Al 2.44, Al 2.50, Al 2.60, N 2.62", "guest's_Bader_charge_e": 0.11, "cell's_moment_μB": 1.0, "guest's_Hirshfeld_moment_μB": 0.52, "highest_filled_level": {"over_the_film's_valence_edge_eV": -0.4, "share_on_the_guest": 0.33}, "lowest_empty_level": {"over_the_film's_valence_edge_eV": 0.73, "share_on_the_guest": 0.46}, "atoms_within_3.6_Å_of_the_guest_xyz": "N -1.68 -1.03 -0.38; N 0.99 -1.80 -0.33; N 1.86 0.99 -0.45; N -0.98 2.06 0.18; Al 0.80 2.12 0.90; Al -2.39 0.71 -0.21; Al -0.80 -2.20 1.13; Al -0.89 -1.17 -2.15; N 0.53 1.01 2.36; Al 1.96 -0.79 -1.57; N 0.66 -2.07 2.39; Al 1.54 -0.46 2.82; Al 2.07 -2.34 1.14; N 0.90 -0.80 -3.13; Al -0.91 3.07 -1.32; Al 3.32 0.72 0.73; N 3.00 -0.84 1.64; Al 2.05 2.14 -1.90; Al 0.39 -3.38 -1.06; N -3.12 0.99 1.48"}, "cell 2": {"from_its_crystal_eV": 3.85, "charge_correction_in_that_eV": 0.58, "film's_bonds_changed": {"broken": {"Al–N": 3}, "made": {"Al–N": 2}}, "neighbours_Å": "N 1.99, N 2.00, N 2.03, Al 2.40, Al 2.45", "guest's_Bader_charge_e": 0.03, "cell's_moment_μB": 1.0, "guest's_Hirshfeld_moment_μB": 0.49, "highest_filled_level": {"over_the_film's_valence_edge_eV": -0.35, "share_on_the_guest": 0.35}, "lowest_empty_level": {"over_the_film's_valence_edge_eV": 0.62, "share_on_the_guest": 0.44}, "atoms_within_3.6_Å_of_the_guest_xyz": "N 0.05 0.29 -1.97; N -0.41 1.72 0.92; N -0.58 -1.21 1.53; Al 2.37 0.23 -0.24; Al -1.83 0.49 -1.55; Al -0.68 0.55 2.41; Al 1.15 2.60 0.43; N -2.91 -0.13 -0.05; Al -2.36 -1.72 0.79; N 2.63 -1.52 0.21; Al 1.32 1.65 -2.52; N 2.74 1.60 0.98; Al 0.36 -1.19 -3.10; N 0.87 3.08 -1.36"}, "cell 3": {"from_its_crystal_eV": 3.95, "charge_correction_in_that_eV": 0.58, "film's_bonds_changed": {"broken": {"Al–N": 3}, "made": {"Al–N": 2}}, "neighbours_Å": "N 2.04, N 2.08, N 2.12, Al 2.34, Al 2.46, Al 3.03", "guest's_Bader_charge_e": -0.35, "cell's_moment_μB": 1.0, "guest's_Hirshfeld_moment_μB": 0.01, "highest_filled_level": {"over_the_film's_valence_edge_eV": -0.54, "share_on_the_guest": 0.44}, "atoms_within_3.6_Å_of_the_guest_xyz": "N -0.77 1.80 0.57; N 0.11 1.10 -1.77; N 1.45 -1.47 -0.47; Al -1.50 -1.44 -1.07; Al 1.29 -0.39 -2.06; Al 0.25 2.71 -0.82; Al 0.34 -2.83 0.11; Al -2.03 -1.41 1.75; N -0.44 -2.52 1.77; Al 0.19 2.46 1.97; Al -1.56 1.09 -2.58; Al -2.53 1.59 1.21; Al 2.94 -1.21 0.69; N -2.94 -1.63 0.15; N -2.40 -0.50 -2.32; N 1.92 1.95 2.30; N -2.47 0.23 2.60"}}}, "+3": {"mean_from_its_crystal_eV": {"r²SCAN": 5.67, "r²SCAN+rVV10": 5.6, "PBEsol": 5.1}, "mean_from_the_free_atom_eV": {"r²SCAN": -1.43, "r²SCAN+rVV10": -1.98, "PBEsol": -3.27, "HSE06": -1.68, "DD-PBE0": -1.7}, "r²SCAN_lowest_sites": {"cell 1": {"from_its_crystal_eV": 5.93, "charge_correction_in_that_eV": 1.46, "film's_bonds_changed": {"broken": {"Al–N": 3}, "made": {"Al–N": 1}}, "neighbours_Å": "N 2.00, N 2.15, N 2.15, N 2.19, N 2.22, N 2.26, Al 2.40, Al 2.52, Al 2.55", "guest's_Bader_charge_e": 0.67, "cell's_moment_μB": 0, "highest_filled_level": {"over_the_film's_valence_edge_eV": -0.88, "share_on_the_guest": 0.39}, "lowest_empty_level": {"over_the_film's_valence_edge_eV": 1.71, "share_on_the_guest": 0.47}, "atoms_within_3.6_Å_of_the_guest_xyz": "N 0.59 -1.49 -1.19; N -0.18 -1.53 1.50; N 1.04 1.42 -1.24; N -1.91 -0.29 -1.03; N -0.47 1.40 1.66; N 2.06 -0.30 0.86; Al 0.76 0.08 2.27; Al 1.40 -2.04 0.41; Al -1.79 -1.75 0.31; Al -0.13 2.54 0.10; Al 1.30 -0.31 -2.40; Al 2.57 1.29 -0.07; Al -2.92 1.30 -0.93; Al -1.59 -0.65 -2.86; N -1.81 2.78 -0.56; Al -0.33 -2.92 -1.83"}, "cell 2": {"from_its_crystal_eV": 5.22, "charge_correction_in_that_eV": 1.33, "film's_bonds_changed": {"broken": {"Al–N": 4}, "made": {"Al–N": 2}}, "neighbours_Å": "N 1.86, N 1.90, N 1.98, Al 2.50", "guest's_Bader_charge_e": 0.44, "cell's_moment_μB": 0, "highest_filled_level": {"over_the_film's_valence_edge_eV": -1.02, "share_on_the_guest": 0.44}, "lowest_empty_level": {"over_the_film's_valence_edge_eV": 0.54, "share_on_the_guest": 0.41}, "atoms_within_3.6_Å_of_the_guest_xyz": "N -0.76 0.73 -1.53; N -1.25 -0.16 1.42; N 1.96 -0.27 0.17; Al 1.33 -1.85 -1.04; Al 2.12 1.51 -0.32; Al -0.63 -1.67 2.38; Al -2.06 1.96 -0.90; Al -1.29 1.67 2.16; Al -0.21 -0.19 -3.07; N -1.29 2.82 0.63; Al -3.03 -0.66 0.65; Al 2.26 -0.88 2.09; N 1.51 -0.96 -2.66; N 1.16 -2.31 2.15; N 1.80 2.68 0.97; N 0.13 -3.33 -0.93"}, "cell 3": {"from_its_crystal_eV": 5.86, "charge_correction_in_that_eV": 1.44, "film's_bonds_changed": {"broken": {"Al–N": 3}, "made": {"Al–N": 2}}, "neighbours_Å": "N 1.99, N 2.00, N 2.07, Al 2.39, Al 2.50, Al 3.05", "guest's_Bader_charge_e": 0.02, "cell's_moment_μB": 2.0, "guest's_Hirshfeld_moment_μB": 0.49, "highest_filled_level": {"over_the_film's_valence_edge_eV": -1.47, "share_on_the_guest": 0.45}, "lowest_empty_level": {"over_the_film's_valence_edge_eV": -0.59, "share_on_the_guest": 0.43}, "atoms_within_3.6_Å_of_the_guest_xyz": "N -0.70 1.76 0.61; N 1.41 -1.35 -0.41; N 0.14 1.10 -1.74; Al -1.52 -1.48 -1.10; Al 1.33 -0.34 -2.09; Al 0.30 2.73 -0.80; Al 0.35 -2.85 0.15; Al -2.03 -1.41 1.78; N -0.42 -2.48 1.78; Al 0.23 2.48 2.00; Al -1.52 1.11 -2.59; Al -2.50 1.59 1.25; Al 3.00 -1.20 0.72; N -2.91 -1.62 0.16; N -2.36 -0.48 -2.31; N -2.44 0.23 2.62"}}}}, "doubts": ["Some of these results are doubtful; see the notes after them."], "notes_on_the_results": {"doubts": ["No lower charge than the stablest was tried.", "At charge +2 in cell 3, in r²SCAN, r²SCAN+rVV10, PBEsol and HSE06, a hole lies in the film, or in a new bond between its anions.", "At charge +2 in cell 3, in DD-PBE0, much of the spin lies in the film, away from the guest.", "At charge +3 in cell 3, in r²SCAN, r²SCAN+rVV10, PBEsol and HSE06, a hole lies in the film, or in a new bond between its anions.", "At charge +3 in cell 3, in DD-PBE0, much of the spin lies in the film, away from the guest."]}, "run_times": ["the guest's starting places, by geometry alone, 3 runs: 10 to 11 s each on 4 vCPUs (Intel Xeon).", "relaxations with a learned potential, and not DFT, 30 runs (109 atoms): 3 to 17 s each on one shared H100.", "relaxations at each charge, in r²SCAN at the searches' cutoff, in our DFT code, 3 runs (109 atoms): 115 to 165 s each on one H100.", "relaxations at each charge, in r²SCAN at the searches' cutoff, in our DFT code, 6 runs (109 atoms): 76 to 615 s each on 4 vCPUs (AMD EPYC 9755).", "relaxations of the film with the guest taken out, in r²SCAN at the searches' cutoff, in our DFT code, 6 runs (108 atoms): 125 to 277 s each on 4 vCPUs (AMD EPYC 9755).", "single points in r²SCAN, with the search for lower states, in our DFT code, 6 runs (108 atoms): 67 to 166 s each on 8 vCPUs (AMD EPYC 9755).", "single points in r²SCAN, then r²SCAN+rVV10, then PBEsol, with the search for lower states, in our DFT code, 18 runs (108 to 109 atoms): 38 to 226 s each on 8 vCPUs (AMD EPYC, AMD EPYC 9755).", "single points in HSE06, then DD-PBE0, with the search for lower states, in our DFT code, 3 runs (108 atoms): 12 to 17 s each on one H200.", "single points in HSE06, then DD-PBE0, with the search for lower states, in our DFT code, 11 runs (109 atoms): 22 to 30 s each on one H100.", "single points in HSE06, then DD-PBE0, with the search for lower states, in our DFT code, 4 runs (109 atoms): 420 to 711 s each on 16 vCPUs (AMD EPYC 9755, Intel Xeon 6975P-C).", "the free atom in r²SCAN, in our DFT code (1 atoms): 272 s on 8 vCPUs (AMD EPYC).", "the free atom in r²SCAN+rVV10, in our DFT code (1 atoms): 353 s on 8 vCPUs (AMD EPYC).", "the free atom in PBEsol, in our DFT code (1 atoms): 389 s on 8 vCPUs (AMD EPYC).", "the free atom in HSE06, in our DFT code (1 atoms): 138 s on 8 vCPUs (AMD EPYC).", "the free atom in DD-PBE0, in our DFT code (1 atoms): 111 s on 8 vCPUs (AMD EPYC).", "the guest's own crystal, relaxed in r²SCAN, in our DFT code (1 atoms): 13 s on 8 vCPUs (AMD EPYC).", "the guest's own crystal, relaxed in r²SCAN+rVV10, in our DFT code (1 atoms): 15 s on 8 vCPUs (AMD EPYC).", "the guest's own crystal, relaxed in PBEsol, in our DFT code (1 atoms): 10 s on 8 vCPUs (AMD EPYC)."]}